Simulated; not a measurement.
{"formula": "AgSbF6", "space_group": "Ia-3", "property": "point defect", "of": {"defect": "Sr on Ag's site"}, "method": {"name": "HSE06 supercell at one k-point, with the atoms held where r²SCAN left them after a search in PBEsol, and corrected for its size", "program": "VASP 6.6.1, with our DFT code for the band gap and the permittivities, and pydefect 0.10.1 for the correction"}, "notes": ["This Sr has its usual valence at a charge of +1, so at −1 the last electrons may be trapped on the host's atoms beside it. Only the nearest neighbours are listed, so longer bonds may be left out.", "The remaining notes are on the crystal's structure and ground state.", "r²SCAN puts Cu's and Ag's filled d levels too high, so such a compound's gap is typically 1 to 2 eV too narrow, and can close.", "With spin–orbit coupling a gap in r²SCAN is usually too narrow, so it needn't be nearer the real one than the gap without."], "caution": "Some of these results are doubtful; see the notes after them.", "structure": {"cell": {"a": 9.72}, "sites": [["Ag", "8a", 0, 0, 0], ["Sb", "8b", 0.25, 0.25, 0.25], ["F", "48e", 0.1039, 0.1361, 0.3118]], "relaxed_in": "r²SCAN", "starting_structure": "a measured one from the Crystallography Open Database"}, "values": {"host_band_gap_eV": 3.73, "stable_charges": null, "transition_levels": [{"charges": "+1/-1", "above_valence_band_eV": null, "below_conduction_band_eV": null}]}, "ground_state": {"method": "r²SCAN", "program": "our DFT code", "energy_above_hull_meV_per_atom": 0, "magnetic_order": "none"}, "notes_on_the_results": {"notes": ["Charges from +1 to −1 were calculated, in a supercell of 64 atoms whose images lie 9.7 Å apart. There, at one mean-value k-point, away from Γ, VASP relaxed eleven defect structures with PBEsol, and then, with r²SCAN, the best at each charge that the defect held. A relaxation stops, often at its first step in the second functional, once it is predicted to gain under 4 meV more in the first or 8 meV in the second, and that gain is counted. One that runs out of steps may have up to 50 meV left. The size correction (after Kumagai and Oba) uses a static permittivity taken as 10.2. In our DFT code's perturbation theory with r²SCAN a polar vibration is too near zero in frequency to fix the permittivity, and that vibration is taken as real and very soft.", "VASP then ran HSE06 on three of the defect's structures and on the perfect cell, with the atoms held. Those are the states that were stable in r²SCAN or might become so, and the hybrid hasn't tested any other charge. The valence-band top is the perfect cell's highest level, moved by r²SCAN's step from its k-point to the true top, and the gap of 3.7 eV is HSE06's by our DFT code. These values leave out spin–orbit coupling, which narrows the ground state's gap by 0.15 eV.", "As the Fermi level rises through the gap, the defect's charge seems to go from +1 to −1. (+1/−1) isn't settled: at a charge of 0, the study in r²SCAN, with self-interaction taken out, traps its electron, and the hybrid binds it less than that study does, and by under 0.6 eV if at all, on a structure from that study. Whatever that state's energy, the charges +1 and −1 cross 3.35 eV above the valence-band top and 0.38 eV below the conduction-band bottom, so the donor level is at least that deep. The charge of −1 may not be stable at all, since the state at a charge of 0 may lie lower.", "Counting from the valence-band top, the study from r²SCAN's energies, in the same gap, has (+1/0) at 2.91 eV; (0/−1) unsettled at 3.52 eV. That study's energy at a charge of 0 isn't plain r²SCAN's, whose self-interaction tends to spread a carrier. The trapped electron's energy is taken from its orbital, as calculated in the same structure without that carrier. Not all of that study's levels are settled.", "At a charge of +1, it has 9 F at 2.51 to 2.78 Å, where Ag had 6 F at 2.47 Å, and lies 0.5 Å off the site. At a charge of −1, it has 9 F at 2.45 to 2.66 Å, where Ag had 6 F at 2.47 Å, and lies 0.8 Å off the site.", "With self-interaction taken out, the study in r²SCAN traps an electron 0.82 eV from the conduction-band bottom, at a charge of 0. Methods can differ by half an eV or more on such a carrier, even on one structure.", "At a charge of −1 the extra electrons spread widely from each of the search's usual starting structures that settled in PBEsol, whose conduction band lies too low. So three distorted starting structures were relaxed again at a k-point where that band lies 1.02 eV higher. The lowest structure that kept those electrons localised was relaxed in r²SCAN at the usual k-point, and kept them there too.", "These further numbers aren't settled. A state at a charge of 0 isn't counted, since a carrier is bound less than in r²SCAN with its self-interaction taken out. If it is counted, then by HSE06's own states, at +1, 0 and −1, the metastable (+1/0) lies 0.03 eV below the conduction-band bottom.", "HSE06 often makes so wide a gap too narrow, by a few tenths of an eV or, in the widest, by over 2 eV, so levels may lie further from one edge or both than is given, and one just inside the true gap may be missed.", "The remaining notes are on the crystal's structure and ground state.", "Learned potentials relaxed some other structures of this formula and put them higher, and DFT didn't calculate them, so one may still be lower.", "The ground state's band edges weren't searched for again with spin–orbit coupling, so its gap with that may be too wide."], "on_the_method": {"known_error": "Twenty donors' levels were 0.13 eV from measured ones on average, but the eight deeper than 0.1 eV were 0.3 off and the worst 1.2."}}, "run_times": {"this_property": ["Our DFT code, r²SCAN single point (32 atoms, 5×5×5 k-mesh): 13 s on 16 vCPUs (Intel Xeon).", "Our DFT code, HSE06 single point (32 atoms, 3×3×3 k-mesh): 46 s on 16 vCPUs (Intel Xeon).", "Our DFT code, r²SCAN single point with band energies (32 atoms, 4×4×4 k-mesh, bands at 4 k-points): 21 s on 4 vCPUs (Intel Xeon).", "Our DFT code, r²SCAN DFPT Γ-point phonons, permittivity and Born charges with their ground state (32 atoms, 32 k-points, further k-points of its own for the field's response): 2.2 min on 16 vCPUs (AMD EPYC).", "pydefect, finite-size charge corrections, 22 runs: 2 to 4 s each on 4 vCPUs, summing to 56 s.", "Its runs, timed or not, include those on the perfect crystal, and the semilocal search for the defect's structures."]}}